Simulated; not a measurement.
{"formula": "MnPaTeS2", "space_group": "P2_1/m", "property": "magnetic ground state among collinear orders", "method": {"name": "r²SCAN", "program": "dft", "known_error": "On compounds of Ce, Yb and the actinides in our tests, it told rightly whether a magnet has a net moment or is an antiferromagnet in 29 of 41, and gave moments to 30 of 43 that have no magnetic order. Its competing phases and elements may have used any of our builds. Put on one zero, their energies agreed within 0.13 meV per atom in nine of ten, but about one magnetic run in fifty ended in another state."}, "notes": ["The moments are spins alone, and a site's is that within a sphere whose radius is about 0.4 of its atom's shortest bond.", "A label such as S1 counts that element's sites, in the structure's order.", "The values with spin–orbit coupling rest on a further run, with no atom moved and the spins started along c. All the others leave it out.", "Few compounds of Pa have been made, so a missing competing phase is likelier than usual.", "A partly filled 5f shell has several states in r²SCAN, and a calculation can end in one that is up to 0.1 eV per atom above the lowest, with another gap and another ranking of the magnetic orders.", "The moments on protactinium are the spins alone, without the orbital moment, which opposes the spin and is usually as large or larger. The real moments on protactinium, and their order, may be quite different, or they may vanish.", "The fillings of the 5f orbitals in these states weren't compared, so some of the difference between them may not be a coupling of the spins.", "r²SCAN puts the filled 5f levels of protactinium too high and the empty ones too low, so the real gap may be much wider than r²SCAN's."], "caution": "Some of these results are doubtful; see the notes after them.", "values": {"magnetic_order": "antiferromagnetic", "kind_of_order_is_decided_in_this_method": true, "net_moment_μB_per_formula_unit": 0.0, "site_moments_μB": {"Mn": [4.2, -4.2], "Pa": [0.78, -0.78], "S1": [0.07, -0.07], "S2": [0.04, -0.04]}, "with_spin_orbit": {"sizes_of_spin_moments_μB": {"Mn": 4.19, "Pa": 0.7}}, "without_it_on_the_same_k_points": {"sizes_of_spin_moments_μB": {"Mn": 4.2, "Pa": 0.78}}, "list_of_orders": [{"order": "the ground state's order (spins opposed in all of the Mn–Pa pairs at 3.52 Å, none of the Mn–Mn pairs at 3.87 Å, none of the Pa–Pa pairs at 4.50 Å, all of the Mn–Pa pairs at 4.84 Å, all at 5.28 Å and none at 5.95 Å)", "energy_meV_per_magnetic_atom": -18.5}, {"order": "spins opposed in all of the Mn–Pa pairs at 3.52 Å, none of the Mn–Mn pairs at 3.87 Å, all of the Pa–Pa pairs at 4.50 Å, none of the Mn–Pa pairs at 4.84 Å, all at 5.28 Å and none at 5.95 Å", "energy_meV_per_magnetic_atom": -17.2}, {"order": "spins opposed in all of the Mn–Pa pairs at 3.52 Å, all of the Mn–Mn pairs at 3.87 Å, none of the Pa–Pa pairs at 4.50 Å, all of the Mn–Pa pairs at 4.84 Å, all at 5.28 Å and none at 5.95 Å", "energy_meV_per_magnetic_atom": -15.4}, {"order": "parallel spins (1.0 μB on Pa)", "energy_meV_per_magnetic_atom": 0}, {"order": "spins opposed in all of the Mn–Pa pairs at 3.52 Å, all of the Mn–Mn pairs at 3.87 Å, none of the Pa–Pa pairs at 4.50 Å, all of the Mn–Pa pairs at 4.84 Å, all at 5.28 Å and all at 5.95 Å", "energy_meV_per_magnetic_atom": 0.4}, {"order": "Mn opposed to Pa (spins opposed in all of the Mn–Pa pairs at 3.52 Å, none of the Mn–Mn pairs at 3.87 Å, none of the Pa–Pa pairs at 4.50 Å, all of the Mn–Pa pairs at 4.84 Å, all at 5.28 Å and all at 5.95 Å)", "energy_meV_per_magnetic_atom": 2.4}]}, "structure": {"cell": {"a": 7.798, "b": 3.916, "c": 8.414, "beta": 111.17}, "sites": [["Mn", "2e", 0.1765, 0.25, 0.1799], ["Pa", "2e", 0.7818, 0.25, 0.2791], ["Te", "2e", 0.5663, 0.25, 0.8403], ["S", "2e", 0.0643, 0.25, 0.8619], ["S", "2e", 0.1707, 0.25, 0.4735]], "relaxed_in": "r²SCAN", "starting_structure": "a calculated one from the Alexandria database"}, "ground_state": {"method": "r²SCAN", "program": "dft", "energy_above_hull_meV_per_atom": 69}, "notes_on_the_results": {"notes": ["By their coarse meshes of k-points, the list's energies can be several meV off.", "Spins are opposed in all of the Mn–Pa pairs at 3.47 Å and in none of the Mn–Mn pairs at 3.82 Å. The spins form (1 0 −2) layers 1.7 to 2.5 Å apart, two up and two down. The pairs that Te or S bridges at over 140° are Mn–S–Pa at 5.23 Å (149°), all opposed; and Mn–Te–Pa at 5.95 Å (159°), all parallel.", "This is the lowest state found from 18 collinear starts. The list's distances and energies, per Mn or Pa atom, are from rougher runs with fewer k-points, on the structure relaxed from parallel spins. With the two compared states relaxed and with the full k-points, this state lies 22 meV per Mn or Pa atom below parallel spins. The list leaves out further states, from −13.4 up."]}}